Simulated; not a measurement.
{"material": "amorphous SiO₂/largely crystalline HfO₂ with an oxide layer of 75% Sm and 25% Ga", "family": "dipole layers between amorphous silica and largely crystalline hafnia", "design": {"dopant": "Sm", "codopant": "Ga", "share": 25}, "added_cations_1e14_per_cm2": {"Ga": 1.81, "Sm": 5.44}, "method": "Learned potentials made this structure. NEP89 quenched the two films, and PET-MAD relaxed them, and then, with every mass set to 25 u, melted the middle of the stack at 5000 K, held it at 3200 K for 4.5 ps, cooled it to 1400 K in 9 ps and then to 100 K, and relaxed it. r²SCAN in our DFT code at 500 eV (PAW, Γ point, dipole correction) then relaxed it for up to 12 steps, towards 0.12 eV/Å. Atoms tagged 0 stayed where the potentials put them, and those tagged 2 moved as one body. The undoped stacks' and crystalline oxides' values were calculated beforehand in our DFT code, with the same PAW files. A threshold shift is the vacuum step of a blank, which is the same stack with a layer of HfO₂, less this stack's. The learned potential is poor for open 4f shells, so it melted Y in place of Sm, and only the DFT relaxation tells the two apart. There Sm is trivalent, with its 4f electrons held in the core, so their levels are left out of the gap.", "check_against_measurements": "This method missed its check: for six elements, differences between mean shifts were 0.32 V off, where 0.25 was allowed and predicting no change gives 0.44. That supports a large change's direction, and not its size. The other quantities are unchecked. No measured shift was compared for Ga. No measured shift was compared for Sm.", "limits": "There is no silicon channel, gate metal or fixed charge, and the layer was put at the interface by hand. The potentials have no explicit long-range electrostatics. PET-MAD's energies favour large dipoles more than r²SCAN's do, so it probably exaggerates differences between layers. The slab's free faces can set its gap. The melt's height is fixed by an assumed volume for each oxide, which the added thickness mostly repeats.", "note": "This is one small glass. Its step scatters from glass to glass by 0.6 to 1.2 V, depending on the layer, so only the mean of many is a prediction. A state's shares are as our DFT code divides it among the atoms, and another division would give other shares.", "caution": "Some of these results are doubtful; see the notes after them.", "zero_of_the_shifts": "The blank only adds HfO₂ to HfO₂, which should shift nothing, yet its vacuum step lies 0.26 ± 0.05 V from that of the stack with no layer, for an unknown cause. So the zero of these shifts is unsure by about that much, and those from the blank were mostly more negative than the measured ones.", "threshold_shift_of_all_cells_V": {"mean": -0.354, "standard_error": 0.072, "cells": 126, "mean_from_the_stack_with_no_layer": -0.102}, "r2SCAN": {"vacuum_step_hafnia_less_silica_eV": -1.819, "slab_gap_eV": 3.797, "highest_filled_state_shares": {"O": 0.96, "Si": 0.02, "Hf": 0.01, "Sm": 0.01, "Ga": 0.0}, "lowest_empty_state_shares": {"O": 0.43, "Si": 0.0, "Hf": 0.54, "Sm": 0.03, "Ga": 0.0}, "threshold_shift_V": -0.039, "largest_force_left_eV_per_angstrom": 0.068, "dopants": {"Ga": {"effective_coordination_number": 3.93, "oxygen_bond_angstrom": 1.845, "share_of_its_oxygens_on_Si": 0.62, "share_of_its_oxygens_on_Hf": 0.25}, "Sm": {"effective_coordination_number": 5.86, "oxygen_bond_angstrom": 2.345, "share_of_its_oxygens_on_Si": 0.37, "share_of_its_oxygens_on_Hf": 0.7}}, "Si_O_Si_bridges": 40, "oxygens_on_one_Si": 16, "O_O_bonds": 0}, "structure_from_the_learned_potentials": {"cell_angstrom": [10.5, 10.5, 29.0], "elements": "O O Si O Si O O O O O Si Si O O O O O O O Si O O Si O O O O O Si O O O O Si O Si O Si O O Si O O O Si O O O Si O Si Si Si Si Si O O O O O O O O O Si Si Si Si O Si O Si Hf O O O Hf Hf O O O O O O Hf Hf O O O O O O O O O O O O O O O Hf Hf O O Hf Hf O O Hf Hf O O O Hf O O Hf Hf Hf O Hf O O O O O Hf O O Hf Hf O Hf O O O O Hf Hf O O Hf Hf O Sm O O O O O Sm Sm O Sm O Sm Sm O O Ga O Ga O", "tags": "00010011011110000011101100110101000001010110010010111111110011111000000011221221212122212111122122222211211112222122112211212112221121111212111211111111111111111111", "positions_angstrom": [[3.497, 2.172, 6.147], [4.709, 10.22, 8.474], [0.591, 2.062, 8.509], [7.602, 2.693, 9.285], [2.102, 1.363, 6.157], [1.678, 7.81, 5.049], [0.711, 2.082, 10.09], [2.782, 3.507, 10.98], [9.574, 1.588, 8.165], [8.204, 0.509, 10.497], [6.832, 4.069, 9.669], [8.403, 6.415, 11.077], [7.551, 5.048, 10.794], [1.025, 2.388, 5.492], [9.637, 4.157, 6.24], [4.038, 8.484, 5.701], [7.383, 0.137, 8.116], [5.687, 0.768, 6.307], [4.561, 4.111, 12.733], [4.171, 4.34, 11.166], [8.007, 7.581, 9.944], [10.448, 8.305, 8.782], [4.489, 1.018, 9.422], [0.616, 2.222, 16.07], [1.365, 6.654, 7.43], [8.922, 6.267, 7.861], [8.026, 8.841, 14.551], [2.356, 7.794, 9.69], [2.509, 8.99, 5.807], [1.66, 0.264, 14.548], [2.26, 10.498, 5.282], [3.072, 1.059, 10.184], [4.19, 7.248, 8.078], [8.236, 1.189, 8.984], [9.948, 6.637, 5.514], [6.011, 10.142, 7.448], [7.526, 5.428, 5.82], [3.889, 7.234, 9.727], [5.747, 3.474, 6.222], [5.679, 7.352, 13.302], [4.978, 2.168, 6.761], [10.031, 9.295, 12.859], [9.886, 6.186, 10.366], [4.911, 2.234, 8.405], [9.001, 5.64, 6.369], [8.487, 7.043, 12.554], [5.216, 6.1, 6.182], [1.629, 1.094, 7.706], [2.058, 2.065, 10.984], [0.963, 3.523, 7.869], [9.176, 8.137, 13.602], [9.371, 7.149, 9.123], [5.184, 8.494, 12.285], [9.661, 2.338, 15.385], [2.88, 5.527, 16.534], [3.904, 5.776, 10.456], [5.432, 3.704, 10.38], [1.502, 1.659, 12.445], [6.573, 4.87, 8.275], [2.074, 9.091, 7.36], [5.585, 0.948, 10.569], [4.834, 8.119, 10.71], [6.477, 9.573, 12.156], [3.886, 9.182, 12.978], [6.846, 0.477, 11.418], [6.244, 4.941, 6.668], [4.938, 7.596, 6.71], [1.471, 7.997, 8.355], [6.199, 8.6, 6.982], [1.042, 6.544, 5.831], [1.518, 5.007, 5.547], [0.704, 3.779, 6.267], [9.984, 9.13, 19.817], [10.377, 10.01, 17.917], [6.377, 6.493, 22.136], [9.877, 3.97, 21.946], [6.398, 3.716, 19.824], [8.127, 5.378, 22.428], [8.123, 9.257, 23.882], [8.263, 10.339, 20.23], [6.377, 3.969, 21.944], [8.148, 5.259, 20.228], [2.876, 6.492, 22.137], [2.456, 2.208, 18.951], [4.626, 5.379, 22.428], [1.125, 0.13, 22.414], [8.13, 6.818, 23.948], [10.294, 2.196, 18.729], [9.876, 1.25, 22.128], [4.444, 7.916, 19.647], [6.41, 5.089, 18.258], [9.513, 1.41, 14.058], [4.692, 2.702, 19.955], [4.624, 9.258, 23.885], [4.627, 6.817, 23.951], [2.495, 8.652, 15.864], [6.374, 9.221, 21.932], [4.625, 4.004, 23.897], [9.877, 6.495, 22.126], [4.624, 1.562, 23.942], [9.877, 9.224, 21.93], [6.377, 7.968, 23.518], [4.824, 6.342, 18.499], [4.586, 10.366, 20.221], [2.876, 9.219, 21.932], [8.11, 6.446, 18.435], [9.787, 3.86, 19.739], [6.436, 2.545, 18.036], [6.417, 10.366, 18.26], [1.125, 5.378, 22.427], [9.877, 7.966, 23.513], [1.127, 4.004, 23.899], [1.126, 1.562, 23.944], [4.652, 5.224, 20.264], [2.876, 7.967, 23.519], [2.876, 1.245, 22.126], [6.412, 7.631, 18.068], [3.531, 9.995, 14.739], [9.876, 2.711, 23.526], [6.376, 2.711, 23.524], [9.356, 3.944, 15.25], [1.33, 1.183, 17.712], [8.125, 4.004, 23.9], [8.1, 2.694, 20.074], [2.875, 3.968, 21.943], [9.707, 7.386, 17.433], [1.253, 7.955, 19.248], [4.625, 0.129, 22.412], [1.122, 6.817, 23.948], [6.376, 1.245, 22.13], [9.859, 5.854, 16.016], [2.972, 3.879, 19.845], [8.126, 1.562, 23.946], [2.839, 9.183, 19.887], [1.099, 10.325, 20.37], [6.337, 2.744, 14.892], [8.291, 7.931, 19.784], [1.125, 9.257, 23.884], [1.144, 8.357, 17.222], [8.126, 0.132, 22.413], [4.244, 6.497, 16.505], [3.188, 5.005, 18.111], [6.39, 9.07, 19.683], [2.876, 2.711, 23.522], [9.303, 4.764, 17.936], [4.586, 1.216, 18.274], [2.815, 4.395, 15.456], [8.434, 1.74, 16.304], [1.109, 4.714, 20.228], [3.144, 1.369, 16.505], [6.901, 1.551, 12.651], [2.484, 2.434, 14.651], [6.237, 7.658, 15.326], [2.55, 9.977, 18.105], [8.223, 1.204, 18.489], [7.787, 6.066, 16.147], [7.183, 0.502, 14.642], [7.226, 3.838, 16.399], [5.499, 9.74, 15.4], [10.065, 7.155, 14.57], [0.37, 0.34, 13.297], [1.413, 6.281, 16.653], [5.437, 2.62, 13.321], [4.19, 1.366, 13.861]]}, "structure_after_r2SCAN": {"cell_angstrom": [10.5, 10.5, 29.0], "elements": "O O Si O Si O O O O O Si Si O O O O O O O Si O O Si O O O O O Si O O O O Si O Si O Si O O Si O O O Si O O O Si O Si Si Si Si Si O O O O O O O O O Si Si Si Si O Si O Si Hf O O O Hf Hf O O O O O O Hf Hf O O O O O O O O O O O O O O O Hf Hf O O Hf Hf O O Hf Hf O O O Hf O O Hf Hf Hf O Hf O O O O O Hf O O Hf Hf O Hf O O O O Hf Hf O O Hf Hf O Sm O O O O O Sm Sm O Sm O Sm Sm O O Ga O Ga O", "tags": "00010011011110000011101100110101000001010110010010111111110011111000000011221221212122212111122122222211211112222122112211212112221121111212111211111111111111111111", "positions_angstrom": [[3.497, 2.172, 6.147], [4.709, 10.22, 8.474], [0.591, 2.062, 8.509], [7.606, 2.681, 9.292], [2.102, 1.363, 6.157], [1.678, 7.81, 5.049], [0.748, 2.087, 10.088], [2.818, 3.544, 10.895], [9.574, 1.588, 8.165], [8.298, 0.463, 10.448], [6.877, 4.076, 9.666], [8.567, 6.319, 11.097], [7.66, 4.987, 10.803], [1.025, 2.388, 5.492], [9.637, 4.157, 6.24], [4.038, 8.484, 5.701], [7.383, 0.137, 8.116], [5.687, 0.768, 6.307], [4.547, 4.003, 12.724], [4.207, 4.354, 11.153], [8.106, 7.523, 10.039], [10.448, 8.305, 8.782], [4.542, 1.013, 9.418], [1.006, 2.1, 15.96], [1.365, 6.654, 7.43], [8.922, 6.267, 7.861], [8.421, 8.784, 14.44], [2.372, 7.796, 9.688], [2.509, 8.99, 5.807], [1.971, 0.128, 14.447], [2.26, 10.498, 5.282], [3.13, 1.063, 10.162], [4.19, 7.248, 8.078], [8.236, 1.189, 8.984], [9.948, 6.637, 5.514], [6.011, 10.142, 7.448], [7.526, 5.428, 5.82], [3.916, 7.257, 9.723], [5.747, 3.474, 6.222], [5.969, 7.247, 13.092], [4.978, 2.168, 6.761], [10.364, 9.185, 12.688], [9.996, 6.094, 10.287], [4.911, 2.234, 8.405], [9.001, 5.64, 6.369], [8.81, 6.879, 12.588], [5.216, 6.1, 6.182], [1.629, 1.094, 7.706], [2.13, 2.088, 10.918], [0.963, 3.523, 7.869], [9.563, 8.045, 13.518], [9.415, 7.116, 9.123], [5.373, 8.447, 12.204], [10.084, 2.285, 15.23], [3.359, 5.48, 16.528], [3.958, 5.812, 10.494], [5.488, 3.724, 10.404], [1.705, 1.631, 12.391], [6.573, 4.87, 8.275], [2.074, 9.091, 7.36], [5.658, 0.929, 10.548], [4.917, 8.155, 10.64], [6.634, 9.581, 12.129], [4.132, 9.086, 13.007], [6.948, 0.471, 11.358], [6.244, 4.941, 6.668], [4.938, 7.596, 6.71], [1.471, 7.997, 8.355], [6.199, 8.6, 6.982], [1.042, 6.544, 5.831], [1.518, 5.007, 5.547], [0.704, 3.779, 6.267], [10.526, 9.078, 19.811], [10.888, 9.994, 17.897], [6.951, 6.412, 22.095], [10.451, 3.889, 21.906], [6.955, 3.638, 19.774], [8.701, 5.296, 22.388], [8.697, 9.176, 23.841], [8.812, 10.269, 20.219], [6.951, 3.887, 21.904], [8.713, 5.211, 20.175], [3.451, 6.411, 22.097], [3.032, 2.205, 18.77], [5.2, 5.297, 22.387], [1.699, 0.049, 22.373], [8.704, 6.737, 23.908], [10.898, 2.216, 18.649], [10.45, 1.168, 22.087], [4.948, 7.842, 19.603], [6.942, 5.036, 18.224], [9.877, 1.358, 13.913], [5.243, 2.626, 19.918], [5.198, 9.176, 23.845], [5.201, 6.736, 23.911], [2.973, 8.579, 15.879], [6.948, 9.14, 21.892], [5.199, 3.923, 23.857], [10.451, 6.414, 22.086], [5.198, 1.481, 23.902], [10.451, 9.142, 21.89], [6.951, 7.886, 23.478], [5.351, 6.275, 18.472], [5.153, 10.287, 20.177], [3.451, 9.137, 21.891], [8.652, 6.402, 18.371], [10.35, 3.842, 19.671], [6.984, 2.487, 17.997], [6.986, 10.242, 18.198], [1.7, 5.297, 22.386], [10.451, 7.884, 23.473], [1.701, 3.923, 23.858], [1.7, 1.48, 23.904], [5.207, 5.15, 20.221], [3.451, 7.886, 23.478], [3.45, 1.163, 22.086], [6.937, 7.552, 18.085], [3.858, 9.991, 14.75], [10.451, 2.63, 23.486], [6.95, 2.629, 23.484], [9.871, 3.912, 15.1], [1.852, 1.144, 17.602], [8.699, 3.922, 23.86], [8.685, 2.653, 20.017], [3.449, 3.887, 21.902], [10.217, 7.361, 17.344], [1.777, 7.915, 19.214], [5.199, 0.047, 22.372], [1.696, 6.735, 23.908], [6.95, 1.164, 22.09], [10.362, 5.811, 15.918], [3.532, 3.801, 19.8], [8.7, 1.48, 23.906], [3.387, 9.142, 19.842], [1.657, 10.274, 20.341], [6.595, 2.8, 14.774], [8.869, 7.87, 19.726], [1.699, 9.175, 23.844], [1.605, 8.301, 17.206], [8.7, 0.05, 22.372], [4.732, 6.43, 16.476], [3.691, 4.967, 18.095], [6.934, 8.997, 19.645], [3.45, 2.629, 23.482], [9.866, 4.744, 17.856], [5.108, 1.124, 18.138], [3.273, 4.345, 15.46], [8.829, 1.743, 16.135], [1.678, 4.647, 20.206], [3.549, 1.23, 16.295], [7.124, 1.604, 12.512], [2.813, 2.462, 14.421], [6.586, 7.55, 15.182], [3.082, 9.968, 18.085], [8.832, 1.125, 18.386], [8.32, 6.062, 16.094], [7.497, 0.471, 14.514], [7.67, 3.823, 16.291], [5.852, 9.677, 15.386], [10.527, 7.132, 14.482], [0.693, 0.215, 13.197], [1.9, 6.238, 16.626], [5.686, 2.63, 13.216], [4.553, 1.273, 13.73]]}, "notes_on_the_results": {"known_limit": "Where our DFT code holds a lanthanide's 4f shell in the core, it uses pslibrary's PAW files with an added f projector. That projector was set by agreement with VASP, so a repeat in VASP isn't wholly independent. "}, "run_times": ["melt and quench of 2 cells with the learned potential PET-MAD, 64 runs (164 atoms): 3,313 to 5,301 s each on 4 vCPUs (AMD EPYC, Intel Xeon).", "r²SCAN relaxation in our DFT code, 128 runs (164 atoms): 157 to 1,051 s each on 16 vCPUs (AMD EPYC, Intel Xeon).", "HSE06 single point in our DFT code, 4 runs (164 atoms): 526 to 1,251 s each on 16 vCPUs (AMD EPYC, Intel Xeon)."]}